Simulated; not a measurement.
{"material": "amorphous Ga₂O₃ on Si", "family": "amorphous insulators on silicon, germanium and other cubic channels", "design": {"channel": "Si", "host": "Ga", "guest": null, "share": 0.4, "nitrogen": 0}, "what": "one periodic stack of amorphous Ga₂O₃ and Si(001), with two interfaces", "formula": "Ga54O97Si88", "method": "A stack is periodic, with two abrupt interfaces on Si(001), and has no native oxide, interlayer, hydrogen or fixed charge. The insulator has just enough extra anions to take the electrons of the faces' cut bonds. The insulator was melted and quenched between the faces by the learned potential PET-MAD, with every mass set to 25 u, under restraints that keep the channel whole, its back bonds free of anions, the anions apart and the film unpolarised. Then r²SCAN relaxed it for up to about eight steps at one k-point, with the channel's inner planes held, and lined up the two sides by the potentials at their atoms. The insulator's edges are medians over 6 cells of the glass alone, which PET-MAD quenched and r²SCAN relaxed. They are from PBE0 with 1/ε∞ of exact exchange, in one snapshot of PET-MAD's zero-point and 300 K vibrations. The channel's edges are HSE06's at r²SCAN's lattice, with the valence edge raised as spin–orbit coupling raises r²SCAN's. The code is our DFT code, but for the channel's lattice and spin–orbit shift and the glass's ε∞, which are VASP's.", "check_against_measurements": {"summary": "This method failed its check, against internal photoemission from one group on 12 channels and photoemission from seven groups on silicon. Between channels, a change in the insulator's conduction edge over the channel's valence edge was 0.68 eV off (root mean square), where 0.5 was allowed and predicting no change gives 0.70. A change of insulator was 0.69 eV off for electrons, against 0.64, and 0.87 for holes, against 0.92. Without silica, both were about twice as far off as predicting no change. Against internal photoemission, the conduction edges of insulators other than silica lay 0.5 eV too low on silicon, on average, and 0.5 eV too high on germanium. Barriers for holes were 0.7 eV too high on average, and Al₂O₃'s and HfO₂'s on silicon 0.9 to 2.3 eV too high. Nine of the alloy channels weren't compared, SiGe among them. The channel's gap, which the barrier for electrons subtracts, is unchecked, as are the density, the permittivity and the bonds.", "properties": {}}, "caveats": ["The potential feels no long-range field, and it sets where the ions near the interface end up, and so the interface's dipole. Melting eight pairs again in r²SCAN moved their mean barriers by up to 0.7 eV, and the standard errors leave that out.", "A stack has a gap if r²SCAN gives it over 0.3 eV at its one k-point. The others are averaged in, and the mean is unsound if they are the majority.", "By our own rule, a cell is partly crystallised if its cations' strongest Bragg peak is over half a perfect crystal's. Glassy ones have 0.15 to 0.4 of it, and some lie between.", "The hybrid's gaps of these glasses can miss those of real films by about 2 eV either way. Silica's is 9.9 eV against a measured 8.9 (Afanas'ev and Stesmans, 2000)."], "this_stack": {"electron_barrier_ev": null, "hole_barrier_ev": null, "r2scan_gap_at_one_k_point_ev": 0.01}, "mean_of_all_stacks": {"electron_barrier_ev": null, "hole_barrier_ev": null, "percent_with_a_gap": 0.0}, "partly_crystallised": false, "strongest_bragg_peak_of_the_cations": 0.219, "mean_atom_of_the_channel_faces": {"bonds_to_insulator_anions": 2.0, "bonds_to_insulator_cations": 0.0, "bonds_along_the_face": 0.0, "share_with_under_four_bonds": 0.0}, "largest_force_left_ev_angstrom": 0.055, "quench_ps": 14.7, "structure_from_learned_potential": {"lattice_angstrom": [[10.88, 0.0, 0.0], [0.0, 10.88, 0.0], [0.0, 0.0, 32.404]], "sites_fractional": [["Si", 0.0183, 0.0238, 0.4253], ["Si", 0.2285, 0.2321, 0.4213], ["Si", 0.0227, 0.5281, 0.4246], ["Si", 0.2338, 0.7321, 0.4244], ["Si", 0.5221, 0.0327, 0.4181], ["Si", 0.7349, 0.2335, 0.4196], ["Si", 0.5326, 0.5124, 0.4145], ["Si", 0.7255, 0.7286, 0.4207], ["Si", 0.1239, 0.3809, 0.3809], ["Si", 0.3767, 0.1347, 0.3777], ["Si", 0.1269, 0.8776, 0.3822], ["Si", 0.3748, 0.6238, 0.3804], ["Si", 0.6391, 0.3753, 0.3738], ["Si", 0.8786, 0.1235, 0.3793], ["Si", 0.6234, 0.877, 0.3791], ["Si", 0.8765, 0.6269, 0.3804], ["Si", 0.0001, 0.2531, 0.3374], ["Si", 0.2509, 0.0009, 0.3376], ["Si", 0.0017, 0.7542, 0.338], ["Si", 0.2512, 0.4999, 0.337], ["Si", 0.502, 0.2551, 0.335], ["Si", 0.7525, 0.9991, 0.3368], ["Si", 0.4972, 0.7512, 0.337], ["Si", 0.7597, 0.5048, 0.3346], ["Si", 0.125, 0.125, 0.2938], ["Si", 0.375, 0.375, 0.2938], ["Si", 0.125, 0.625, 0.2938], ["Si", 0.375, 0.875, 0.2938], ["Si", 0.625, 0.125, 0.2938], ["Si", 0.875, 0.375, 0.2938], ["Si", 0.625, 0.625, 0.2938], ["Si", 0.875, 0.875, 0.2938], ["Si", 0.0, 0.0, 0.2518], ["Si", 0.25, 0.25, 0.2518], ["Si", 0.0, 0.5, 0.2518], ["Si", 0.25, 0.75, 0.2518], ["Si", 0.5, 0.0, 0.2518], ["Si", 0.75, 0.25, 0.2518], ["Si", 0.5, 0.5, 0.2518], ["Si", 0.75, 0.75, 0.2518], ["Si", 0.125, 0.375, 0.2098], ["Si", 0.375, 0.125, 0.2098], ["Si", 0.125, 0.875, 0.2098], ["Si", 0.375, 0.625, 0.2098], ["Si", 0.625, 0.375, 0.2098], ["Si", 0.875, 0.125, 0.2098], ["Si", 0.625, 0.875, 0.2098], ["Si", 0.875, 0.625, 0.2098], ["Si", 0.0, 0.25, 0.1679], ["Si", 0.25, 0.0, 0.1679], ["Si", 0.0, 0.75, 0.1679], ["Si", 0.25, 0.5, 0.1679], ["Si", 0.5, 0.25, 0.1679], ["Si", 0.75, 0.0, 0.1679], ["Si", 0.5, 0.75, 0.1679], ["Si", 0.75, 0.5, 0.1679], ["Si", 0.125, 0.125, 0.1259], ["Si", 0.375, 0.375, 0.1259], ["Si", 0.125, 0.625, 0.1259], ["Si", 0.375, 0.875, 0.1259], ["Si", 0.625, 0.125, 0.1259], ["Si", 0.875, 0.375, 0.1259], ["Si", 0.625, 0.625, 0.1259], ["Si", 0.875, 0.875, 0.1259], ["Si", 0.0039, 0.9932, 0.0812], ["Si", 0.249, 0.2556, 0.0838], ["Si", 0.0003, 0.4978, 0.0829], ["Si", 0.2521, 0.7487, 0.0817], ["Si", 0.4961, 0.0013, 0.0847], ["Si", 0.7579, 0.245, 0.0825], ["Si", 0.5011, 0.4949, 0.0831], ["Si", 0.7528, 0.7502, 0.0839], ["Si", 0.1232, 0.3729, 0.0391], ["Si", 0.3785, 0.1348, 0.0431], ["Si", 0.1325, 0.8721, 0.0358], ["Si", 0.3714, 0.6136, 0.0401], ["Si", 0.6357, 0.375, 0.0416], ["Si", 0.8778, 0.1143, 0.0377], ["Si", 0.6171, 0.8702, 0.0445], ["Si", 0.8818, 0.6288, 0.0411], ["Si", 0.0292, 0.2191, 0.9965], ["Si", 0.2496, 0.0261, 0.9986], ["Si", 0.0186, 0.7259, 0.993], ["Si", 0.2257, 0.5145, 0.9941], ["Si", 0.5275, 0.2343, 0.0004], ["Si", 0.7165, 0.0079, 0.0006], ["Si", 0.5228, 0.7172, 0.0024], ["Si", 0.742, 0.5201, 0.9997], ["O", 0.8024, 0.4769, 0.9565], ["O", 0.3206, 0.7784, 0.8224], ["Ga", 0.6944, 0.0804, 0.6951], ["O", 0.5517, 0.0945, 0.8998], ["Ga", 0.0221, 0.2043, 0.7762], ["O", 0.3021, 0.5763, 0.6499], ["O", 0.429, 0.3438, 0.5374], ["Ga", 0.9424, 0.0563, 0.5228], ["O", 0.6928, 0.7016, 0.6548], ["O", 0.8754, 0.3036, 0.7881], ["O", 0.3827, 0.5959, 0.891], ["O", 0.0723, 0.9774, 0.5537], ["Ga", 0.4117, 0.5858, 0.6952], ["O", 0.3045, 0.0743, 0.7116], ["O", 0.2689, 0.1535, 0.5487], ["O", 0.2938, 0.4971, 0.7264], ["O", 0.815, 0.4926, 0.7049], ["O", 0.501, 0.4156, 0.4506], ["Ga", 0.3968, 0.0734, 0.7631], ["O", 0.056, 0.5691, 0.6858], ["Ga", 0.6834, 0.604, 0.7033], ["Ga", 0.8737, 0.3603, 0.9251], ["O", 0.7839, 0.6981, 0.5512], ["O", 0.7868, 0.0213, 0.7378], ["O", 0.0458, 0.1375, 0.8346], ["O", 0.8854, 0.5917, 0.6136], ["Ga", 0.2429, 0.9209, 0.8379], ["Ga", 0.5088, 0.7154, 0.9078], ["O", 0.0501, 0.664, 0.5451], ["Ga", 0.3018, 0.6221, 0.8412], ["O", 0.4657, 0.7608, 0.9592], ["Ga", 0.5671, 0.8205, 0.6511], ["O", 0.449, 0.799, 0.6116], ["O", 0.5831, 0.9477, 0.6894], ["O", 0.1152, 0.6431, 0.4343], ["O", 0.062, 0.0632, 0.6629], ["O", 0.456, 0.9002, 0.772], ["Ga", 0.6906, 0.0354, 0.8723], ["O", 0.0536, 0.0423, 0.751], ["Ga", 0.3539, 0.4237, 0.9048], ["Ga", 0.9613, 0.9889, 0.8475], ["O", 0.1385, 0.3353, 0.7939], ["O", 0.7899, 0.0584, 0.6463], ["O", 0.4526, 0.9942, 0.4596], ["Ga", 0.3402, 0.4343, 0.5765], ["O", 0.8821, 0.697, 0.8515], ["Ga", 0.8135, 0.825, 0.9246], ["O", 0.3739, 0.4979, 0.8098], ["O", 0.7876, 0.2872, 0.4625], ["Ga", 0.3802, 0.4031, 0.4864], ["O", 0.3339, 0.0874, 0.6188], ["O", 0.2263, 0.3311, 0.8716], ["O", 0.6699, 0.7161, 0.7442], ["Ga", 0.51, 0.9067, 0.5698], ["Ga", 0.3053, 0.7122, 0.6123], ["O", 0.9221, 0.8454, 0.6111], ["Ga", 0.2928, 0.3924, 0.7738], ["O", 0.1291, 0.125, 0.4316], ["O", 0.283, 0.5373, 0.4842], ["Ga", 0.5464, 0.4709, 0.8211], ["Ga", 0.9027, 0.5768, 0.556], ["Ga", 0.5003, 0.8283, 0.8243], ["O", 0.3419, 0.9888, 0.962], ["O", 0.6322, 0.6193, 0.9896], ["O", 0.4832, 0.2451, 0.6848], ["Ga", 0.8302, 0.3119, 0.5928], ["O", 0.0132, 0.2179, 0.5105], ["O", 0.1385, 0.1204, 0.9846], ["O", 0.9857, 0.4757, 0.4705], ["O", 0.6052, 0.406, 0.7712], ["O", 0.6295, 0.1314, 0.4307], ["O", 0.2762, 0.4462, 0.9533], ["Ga", 0.057, 0.7297, 0.7119], ["O", 0.8716, 0.415, 0.5463], ["Ga", 0.9076, 0.3449, 0.4944], ["Ga", 0.2133, 0.1699, 0.8488], ["O", 0.7013, 0.2527, 0.7072], ["Ga", 0.1871, 0.5706, 0.5269], ["Ga", 0.7296, 0.8221, 0.5137], ["Ga", 0.4229, 0.1913, 0.5749], ["Ga", 0.1955, 0.4709, 0.6799], ["Ga", 0.0369, 0.2318, 0.6696], ["O", 0.9503, 0.7709, 0.9513], ["O", 0.9496, 0.3431, 0.6362], ["O", 0.623, 0.6222, 0.432], ["Ga", 0.7079, 0.0444, 0.7889], ["O", 0.5661, 0.6653, 0.8321], ["O", 0.8419, 0.9653, 0.8885], ["O", 0.0832, 0.8666, 0.8448], ["O", 0.6251, 0.1237, 0.989], ["O", 0.4573, 0.8601, 0.8819], ["O", 0.7809, 0.7804, 0.4632], ["O", 0.0067, 0.7531, 0.7665], ["Ga", 0.4106, 0.9983, 0.912], ["O", 0.1322, 0.5824, 0.8371], ["O", 0.4889, 0.3677, 0.8743], ["O", 0.2635, 0.28, 0.4693], ["O", 0.4142, 0.3323, 0.6151], ["O", 0.8641, 0.9528, 0.804], ["O", 0.8, 0.9616, 0.5367], ["O", 0.9311, 0.8478, 0.6985], ["Ga", 0.7828, 0.7415, 0.6081], ["Ga", 0.7964, 0.32, 0.8411], ["O", 0.8457, 0.1602, 0.5701], ["Ga", 0.9258, 0.9575, 0.6546], ["O", 0.3841, 0.2581, 0.764], ["O", 0.686, 0.7192, 0.9036], ["O", 0.1232, 0.6205, 0.9813], ["Ga", 0.917, 0.4991, 0.6589], ["O", 0.3547, 0.9218, 0.5446], ["O", 0.9629, 0.9925, 0.4698], ["Ga", 0.2354, 0.0015, 0.5768], ["Ga", 0.0493, 0.8186, 0.5739], ["Ga", 0.4072, 0.8715, 0.4926], ["O", 0.6324, 0.9383, 0.8283], ["O", 0.2659, 0.0373, 0.8818], ["O", 0.1921, 0.8343, 0.6038], ["Ga", 0.5461, 0.2771, 0.7412], ["O", 0.9415, 0.3848, 0.8701], ["O", 0.2878, 0.7854, 0.4674], ["O", 0.7076, 0.4715, 0.8438], ["O", 0.9833, 0.2719, 0.953], ["O", 0.1878, 0.8252, 0.7009], ["O", 0.6875, 0.3586, 0.6153], ["O", 0.558, 0.0798, 0.5742], ["O", 0.5675, 0.1121, 0.7587], ["O", 0.2789, 0.0614, 0.8053], ["O", 0.7337, 0.9301, 0.9591], ["O", 0.9814, 0.2763, 0.7209], ["O", 0.4623, 0.7426, 0.6943], ["Ga", 0.0197, 0.7155, 0.8224], ["Ga", 0.5612, 0.3564, 0.6497], ["O", 0.1791, 0.4065, 0.5515], ["O", 0.1962, 0.3029, 0.6682], ["O", 0.5535, 0.4969, 0.6851], ["Ga", 0.1739, 0.2601, 0.5201], ["Ga", 0.7286, 0.641, 0.8531], ["Ga", 0.5794, 0.2648, 0.9085], ["Ga", 0.5535, 0.832, 0.7333], ["Ga", 0.16, 0.9875, 0.7088], ["Ga", 0.3343, 0.1822, 0.6666], ["O", 0.4897, 0.293, 0.9555], ["O", 0.3099, 0.601, 0.5686], ["O", 0.7456, 0.2758, 0.8999], ["O", 0.559, 0.8292, 0.5201], ["Ga", 0.7313, 0.0415, 0.5861], ["O", 0.6648, 0.8808, 0.6019], ["Ga", 0.8225, 0.3395, 0.7346], ["Ga", 0.0914, 0.4135, 0.8458], ["Ga", 0.9244, 0.919, 0.7528], ["O", 0.7301, 0.158, 0.8326]]}, "structure_after_r2scan": {"lattice_angstrom": [[10.88, 0.0, 0.0], [0.0, 10.88, 0.0], [0.0, 0.0, 32.404]], "sites_fractional": [["Si", 0.0152, 0.0236, 0.4251], ["Si", 0.2256, 0.2306, 0.4212], ["Si", 0.0228, 0.5261, 0.4248], ["Si", 0.2324, 0.7315, 0.4237], ["Si", 0.5207, 0.033, 0.4189], ["Si", 0.7325, 0.2342, 0.4197], ["Si", 0.5305, 0.5128, 0.415], ["Si", 0.7243, 0.7279, 0.4209], ["Si", 0.1232, 0.38, 0.3808], ["Si", 0.3752, 0.1339, 0.3781], ["Si", 0.1248, 0.8776, 0.382], ["Si", 0.3738, 0.6237, 0.38], ["Si", 0.6363, 0.375, 0.3739], ["Si", 0.8766, 0.1244, 0.3792], ["Si", 0.6224, 0.8772, 0.3797], ["Si", 0.8756, 0.6256, 0.3809], ["Si", 0.9996, 0.2524, 0.3374], ["Si", 0.25, 0.0006, 0.3377], ["Si", 0.0007, 0.7528, 0.3381], ["Si", 0.2507, 0.4995, 0.3371], ["Si", 0.5008, 0.2538, 0.3353], ["Si", 0.7511, 0.9987, 0.337], ["Si", 0.4976, 0.7513, 0.3372], ["Si", 0.7584, 0.5039, 0.3351], ["Si", 0.125, 0.125, 0.2938], ["Si", 0.375, 0.375, 0.2938], ["Si", 0.125, 0.625, 0.2938], ["Si", 0.375, 0.875, 0.2938], ["Si", 0.625, 0.125, 0.2938], ["Si", 0.875, 0.375, 0.2938], ["Si", 0.625, 0.625, 0.2938], ["Si", 0.875, 0.875, 0.2938], ["Si", 0.0, 0.0, 0.2518], ["Si", 0.25, 0.25, 0.2518], ["Si", 0.0, 0.5, 0.2518], ["Si", 0.25, 0.75, 0.2518], ["Si", 0.5, 0.0, 0.2518], ["Si", 0.75, 0.25, 0.2518], ["Si", 0.5, 0.5, 0.2518], ["Si", 0.75, 0.75, 0.2518], ["Si", 0.125, 0.375, 0.2098], ["Si", 0.375, 0.125, 0.2098], ["Si", 0.125, 0.875, 0.2098], ["Si", 0.375, 0.625, 0.2098], ["Si", 0.625, 0.375, 0.2098], ["Si", 0.875, 0.125, 0.2098], ["Si", 0.625, 0.875, 0.2098], ["Si", 0.875, 0.625, 0.2098], ["Si", 0.0, 0.25, 0.1679], ["Si", 0.25, 0.0, 0.1679], ["Si", 0.0, 0.75, 0.1679], ["Si", 0.25, 0.5, 0.1679], ["Si", 0.5, 0.25, 0.1679], ["Si", 0.75, 0.0, 0.1679], ["Si", 0.5, 0.75, 0.1679], ["Si", 0.75, 0.5, 0.1679], ["Si", 0.125, 0.125, 0.1259], ["Si", 0.375, 0.375, 0.1259], ["Si", 0.125, 0.625, 0.1259], ["Si", 0.375, 0.875, 0.1259], ["Si", 0.625, 0.125, 0.1259], ["Si", 0.875, 0.375, 0.1259], ["Si", 0.625, 0.625, 0.1259], ["Si", 0.875, 0.875, 0.1259], ["Si", 0.0024, 0.9939, 0.0814], ["Si", 0.2481, 0.2559, 0.0841], ["Si", 0.9994, 0.4982, 0.0834], ["Si", 0.2505, 0.7491, 0.082], ["Si", 0.4955, 0.002, 0.085], ["Si", 0.7564, 0.2453, 0.0825], ["Si", 0.4998, 0.4959, 0.0835], ["Si", 0.7514, 0.7513, 0.0842], ["Si", 0.1202, 0.3722, 0.0396], ["Si", 0.3765, 0.1345, 0.0434], ["Si", 0.1296, 0.8719, 0.0362], ["Si", 0.3685, 0.6131, 0.0406], ["Si", 0.6331, 0.3758, 0.0418], ["Si", 0.875, 0.1141, 0.0377], ["Si", 0.615, 0.8706, 0.0446], ["Si", 0.8792, 0.6287, 0.0418], ["Si", 0.026, 0.219, 0.9976], ["Si", 0.2453, 0.0262, 0.0001], ["Si", 0.0153, 0.7256, 0.9947], ["Si", 0.2211, 0.5144, 0.9956], ["Si", 0.5242, 0.2353, 0.0014], ["Si", 0.7125, 0.0089, 0.001], ["Si", 0.5199, 0.7173, 0.0038], ["Si", 0.7394, 0.5212, 0.0007], ["O", 0.7985, 0.4788, 0.957], ["O", 0.3144, 0.7753, 0.8243], ["Ga", 0.687, 0.0767, 0.6953], ["O", 0.5443, 0.0926, 0.9004], ["Ga", 0.0141, 0.2034, 0.7773], ["O", 0.2906, 0.5771, 0.6511], ["O", 0.4215, 0.3414, 0.5379], ["Ga", 0.9359, 0.0538, 0.5225], ["O", 0.6831, 0.7, 0.6555], ["O", 0.8667, 0.3002, 0.7894], ["O", 0.3787, 0.5928, 0.8921], ["O", 0.0638, 0.9743, 0.5537], ["Ga", 0.4001, 0.5848, 0.6962], ["O", 0.2974, 0.0699, 0.7122], ["O", 0.2622, 0.1497, 0.5483], ["O", 0.2833, 0.4941, 0.7271], ["O", 0.8036, 0.488, 0.7055], ["O", 0.499, 0.4177, 0.4516], ["Ga", 0.3868, 0.0718, 0.7643], ["O", 0.0448, 0.5672, 0.6868], ["Ga", 0.6729, 0.5999, 0.7037], ["Ga", 0.8688, 0.3598, 0.9267], ["O", 0.7756, 0.6961, 0.5518], ["O", 0.7742, 0.0161, 0.739], ["O", 0.0395, 0.1348, 0.8359], ["O", 0.8748, 0.5877, 0.6143], ["Ga", 0.2358, 0.9181, 0.8385], ["Ga", 0.5036, 0.7131, 0.9096], ["O", 0.0416, 0.6607, 0.5461], ["Ga", 0.2958, 0.6184, 0.8426], ["O", 0.4614, 0.7609, 0.9604], ["Ga", 0.5573, 0.8188, 0.6517], ["O", 0.4405, 0.796, 0.6118], ["O", 0.5747, 0.9452, 0.6901], ["O", 0.1153, 0.6413, 0.4342], ["O", 0.0531, 0.0603, 0.6636], ["O", 0.4481, 0.8975, 0.7734], ["Ga", 0.6839, 0.0311, 0.8739], ["O", 0.0451, 0.0414, 0.7517], ["Ga", 0.3506, 0.4209, 0.907], ["Ga", 0.9546, 0.9863, 0.8488], ["O", 0.1291, 0.3354, 0.7948], ["O", 0.7816, 0.0546, 0.6466], ["O", 0.4524, 0.9967, 0.4608], ["Ga", 0.3306, 0.4315, 0.5765], ["O", 0.8756, 0.691, 0.8512], ["Ga", 0.8068, 0.823, 0.9268], ["O", 0.3671, 0.4962, 0.8101], ["O", 0.7839, 0.2894, 0.4626], ["Ga", 0.3762, 0.4025, 0.4865], ["O", 0.3255, 0.0861, 0.6189], ["O", 0.2206, 0.3279, 0.8726], ["O", 0.6554, 0.7105, 0.7447], ["Ga", 0.5025, 0.9028, 0.57], ["Ga", 0.2959, 0.7099, 0.6129], ["O", 0.9148, 0.8409, 0.612], ["Ga", 0.2833, 0.3909, 0.7744], ["O", 0.1265, 0.124, 0.4324], ["O", 0.2793, 0.5367, 0.4856], ["Ga", 0.539, 0.4676, 0.8218], ["Ga", 0.8935, 0.5742, 0.5568], ["Ga", 0.4947, 0.8245, 0.8255], ["O", 0.3356, 0.9875, 0.9627], ["O", 0.6303, 0.6212, 0.9902], ["O", 0.4753, 0.2417, 0.685], ["Ga", 0.8211, 0.31, 0.5929], ["O", 0.0074, 0.2153, 0.5106], ["O", 0.1356, 0.121, 0.9853], ["O", 0.9885, 0.4733, 0.4712], ["O", 0.5959, 0.4029, 0.7717], ["O", 0.628, 0.132, 0.4311], ["O", 0.2697, 0.4453, 0.9544], ["Ga", 0.0463, 0.7272, 0.7127], ["O", 0.8633, 0.4128, 0.5463], ["Ga", 0.9051, 0.3444, 0.4944], ["Ga", 0.2062, 0.1666, 0.8508], ["O", 0.6932, 0.247, 0.7092], ["Ga", 0.1775, 0.5668, 0.5271], ["Ga", 0.7238, 0.819, 0.5138], ["Ga", 0.4152, 0.189, 0.5749], ["Ga", 0.1848, 0.4681, 0.6804], ["Ga", 0.0278, 0.2292, 0.6703], ["O", 0.9444, 0.7702, 0.9529], ["O", 0.9396, 0.3392, 0.6365], ["O", 0.6206, 0.6227, 0.4322], ["Ga", 0.6986, 0.0434, 0.7905], ["O", 0.5607, 0.6617, 0.8324], ["O", 0.8355, 0.9607, 0.8893], ["O", 0.0762, 0.8637, 0.8453], ["O", 0.6231, 0.1264, 0.989], ["O", 0.4539, 0.8572, 0.883], ["O", 0.7793, 0.7779, 0.4638], ["O", 0.9981, 0.753, 0.7676], ["Ga", 0.4048, 0.9942, 0.9132], ["O", 0.1262, 0.5797, 0.8381], ["O", 0.4827, 0.3653, 0.8748], ["O", 0.2605, 0.2792, 0.4692], ["O", 0.4039, 0.33, 0.6154], ["O", 0.8577, 0.9553, 0.805], ["O", 0.7937, 0.9588, 0.5368], ["O", 0.9212, 0.8466, 0.6994], ["Ga", 0.7742, 0.7385, 0.6088], ["Ga", 0.7898, 0.3171, 0.8429], ["O", 0.8368, 0.1585, 0.5701], ["Ga", 0.918, 0.9543, 0.6551], ["O", 0.3736, 0.2562, 0.7638], ["O", 0.6804, 0.717, 0.9042], ["O", 0.1193, 0.6205, 0.9822], ["Ga", 0.9076, 0.4952, 0.6598], ["O", 0.3478, 0.9181, 0.5444], ["O", 0.9572, 0.9917, 0.4694], ["Ga", 0.2285, 0.9986, 0.5765], ["Ga", 0.0411, 0.8164, 0.5743], ["Ga", 0.4038, 0.8719, 0.4923], ["O", 0.6254, 0.936, 0.8295], ["O", 0.2607, 0.0327, 0.8825], ["O", 0.1844, 0.8334, 0.6038], ["Ga", 0.537, 0.2736, 0.7418], ["O", 0.9354, 0.3822, 0.8713], ["O", 0.2867, 0.7857, 0.4664], ["O", 0.7004, 0.4681, 0.8441], ["O", 0.9785, 0.27, 0.9537], ["O", 0.1772, 0.8234, 0.702], ["O", 0.6784, 0.3553, 0.6161], ["O", 0.5497, 0.0764, 0.5747], ["O", 0.5565, 0.1109, 0.7615], ["O", 0.2702, 0.0594, 0.8063], ["O", 0.7241, 0.9329, 0.9584], ["O", 0.9711, 0.2724, 0.7216], ["O", 0.4509, 0.7419, 0.6947], ["Ga", 0.0138, 0.7124, 0.8231], ["Ga", 0.5498, 0.355, 0.6497], ["O", 0.1712, 0.4021, 0.5511], ["O", 0.1879, 0.2982, 0.6693], ["O", 0.5415, 0.4956, 0.6848], ["Ga", 0.1686, 0.2563, 0.5194], ["Ga", 0.7221, 0.6372, 0.8541], ["Ga", 0.5737, 0.2621, 0.9093], ["Ga", 0.5424, 0.8298, 0.7339], ["Ga", 0.1513, 0.9856, 0.7095], ["Ga", 0.3256, 0.1786, 0.6672], ["O", 0.4841, 0.2938, 0.956], ["O", 0.299, 0.5977, 0.5696], ["O", 0.7395, 0.2763, 0.9015], ["O", 0.5539, 0.8275, 0.5203], ["Ga", 0.7231, 0.0391, 0.5858], ["O", 0.657, 0.8783, 0.6024], ["Ga", 0.8133, 0.3368, 0.736], ["Ga", 0.0854, 0.411, 0.8473], ["Ga", 0.9158, 0.9185, 0.7537], ["O", 0.7223, 0.1556, 0.8345]]}, "definitions": "The barrier for holes is the channel's valence edge less the insulator's, and that for electrons is the insulator's conduction edge less the channel's. By our own rule, the glass's valence edge passes over one filled level for every 20 anions, which in oxides usually puts it 0.2 to 0.7 eV under the highest, and with nitrogen can put it further. Its conduction edge passes over up to as many empty levels that are spread over fewer than ten atoms.", "notes_on_the_results": {"why_null": "Most of this design's stacks have no gap, so charge can cross their interfaces and pin the line-up. The mean barriers are left null, as are those of each stack with no gap."}, "run_times": ["r²SCAN and HSE06 on the channel's crystal in our DFT code (8 atoms): 26 s on 16 vCPUs (Intel Xeon).", "melt, quench and vibrations of the glass with PET-MAD, 6 runs (125 atoms): 2,142 to 2,286 s each on 4 vCPUs (AMD EPYC).", "r²SCAN relaxation of the glass in our DFT code, 6 runs (125 atoms): 135 to 645 s each on 16 vCPUs (AMD EPYC, Intel Xeon).", "levels of the glass in our DFT code, once with HSE06 and twice with dielectric-dependent PBE0, 6 runs (125 atoms): 434 to 827 s each on 16 vCPUs (AMD EPYC).", "melt and quench of the insulator on the channel with PET-MAD, 10 runs (239 atoms): 600 to 1,430 s each on 16 vCPUs (AMD EPYC, Intel Xeon).", "r²SCAN relaxation of the stack in our DFT code, 10 runs (239 atoms): 125 to 309 s each on 16 vCPUs (AMD EPYC, Intel Xeon)."]}